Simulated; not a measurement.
{"formula": "Mn3CAs", "space_group": "Cmcm", "property": "relaxed structure and formation energy", "method": {"name": "r²SCAN", "program": "dft", "known_error": "On magnetic metals in our tests, it missed measured formation enthalpies by 0.08 eV per atom and volumes by 2% on average. Its competing phases and elements may have used any of our builds. Put on one zero, their energies agreed within 0.13 meV per atom in nine of ten, but about one magnetic run in fifty ended in another state."}, "notes": ["A learned potential took the relaxation's first steps, and DFT finished it. No distortion of lower symmetry was looked for, except any that an order of spins or orbitals brings, so the crystal may be unstable against one.", "The hull is built from a list of measured and predicted phases of these elements, in the same method. Most of those were relaxed by a learned potential and then loosely by DFT, which in a few left the potential's cell as it was.", "In our tests the cohesive energies of 22 transition metals missed by 0.4 eV per atom on average, and a compound carries its elements' errors in proportion.", "The states at the Fermi level are averaged over about 0.1 eV.", "A label such as Mn1 counts that element's sites, in the structure's order.", "Our list of phases has no other structure of this formula, so none was compared.", "r²SCAN can give a metal moments that are too large, or that the real one lacks, and can choose the wrong order."], "values": {"formation_energy_eV_per_atom": -0.188, "energy_above_hull_meV_per_atom": 61, "cohesive_energy_eV_per_atom": 4.22, "band_gap_eV": 0.0, "states_at_fermi_level_per_eV_per_atom": 0.36, "unenhanced_sommerfeld_coefficient_mJ_per_K2_per_mol_of_atoms": 0.85, "density_g_per_cm3": 6.77, "volume_Å3_per_atom": 12.34, "magnetic_order": "antiferromagnetic", "kind_of_order_is_decided_in_this_method": true, "net_moment_μB_per_formula_unit": 0.0, "dimensions_of_bonding": 3, "is_polar": false, "nearest_neighbours_Å": {"Mn–C": 1.96, "Mn–As": 2.56}, "neighbours": {"Mn1": "2 C at 1.96 Å (150° apart), 2 As at 2.59 Å and 8 Mn (4 at 2.83 and 4 at 2.87 Å) [1 more As at 3.13 Å]", "Mn2": "2 C at 2.07 Å (98° apart), 3 As (2 at 2.56 and 1 at 2.60 Å) and 10 Mn at 2.70 to 3.13 Å", "C": "6 Mn (2 at 1.96 and 4 at 2.07 Å)", "As": "8 Mn (4 at 2.56, 2 at 2.59 and 2 at 2.60 Å)"}, "lowest_mixture_of_other_formulas": [{"formula": "Mn3As2", "space_group": "Ibam", "share_of_atoms": 0.5, "formation_energy_eV_per_atom": -0.43, "structure_is_from": "our own calculations"}, {"formula": "Mn2C", "space_group": "Pnnm", "share_of_atoms": 0.45, "formation_energy_eV_per_atom": -0.077, "structure_is_by_analogy": true}, {"formula": "C", "share_of_atoms": 0.05}], "energy_above_that_mixture_meV_per_atom": 61}, "structure": {"cell": {"a": 3.133, "b": 10.38, "c": 7.592}, "sites": [["Mn", "4c", 0, 0.0488, 0.25], ["Mn", "8f", 0, 0.375, 0.0494], ["C", "4a", 0, 0, 0], ["As", "4c", 0, 0.7472, 0.25]], "relaxed_in": "r²SCAN", "before_relaxation": {"source": "a calculated one from the Open Quantum Materials Database", "space_group": "Cmcm", "cell": {"a": 3.044, "b": 9.954, "c": 7.425}, "sites": [["Mn", "4c", 0, 0.0529, 0.25], ["Mn", "8f", 0, 0.3729, 0.0424], ["C", "4a", 0, 0, 0], ["As", "4c", 0, 0.748, 0.25]]}}, "notes_on_the_results": {"notes": ["Through its 2 C and 2 As, Mn1 shares edges with 6 Mn, and corners with 12 Mn (Mn–C/As–Mn 75 to 180°). Through its 2 C and 3 As, Mn2 shares edges with 9 Mn, and corners with 13 Mn (Mn–C/As–Mn 89 to 180°).", "The formation energy is relative to antiferromagnetic δ-Mn (lower in r²SCAN than its usual form), graphite and black As (not its usual form).", "The relaxed crystal is itself among the listed phases, one built by analogy with a form of V₃CAs."]}, "run_times": {"relaxation_and_ground_state": ["The learned potential PET-OMat, first guess at the structure, which DFT may not use (10 atoms): 9 s on 4 vCPUs (AMD EPYC).", "r²SCAN single point, 13 runs (10 atoms): from 13 s (96 k-points, spin-polarised) to 48 s (432 k-points, spin-polarised, light settings) on 4 vCPUs (AMD EPYC), summing to 5.9 min.", "r²SCAN single point, 22 runs (spin-polarised): from 8 s (10 atoms, 480 k-points, light settings) to 23 s (20 atoms, 240 k-points, light settings) on 16 vCPUs (AMD EPYC), summing to 5.2 min.", "r²SCAN relaxation, 3 runs (spin-polarised): from 24 s (10 atoms, 320 k-points, 7 steps) to 33 s (10 atoms, 400 k-points, 8 steps) on 16 vCPUs (AMD EPYC), summing to 85 s.", "r²SCAN single point with band energies (10 atoms, 800 k-points, bands at 318 k-points, spin-polarised): 39 s on 16 vCPUs (AMD EPYC).", "Together these used 2.3 vCPU-hours."]}}